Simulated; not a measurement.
{"formula": "KTl2BS3", "space_group": "P2_1/m", "property": "effective masses", "method": {"name": "r²SCAN+rVV10 without spin–orbit coupling or phonons, as the bare bands' conductivity masses, averaged over each edge's carriers at 300 K", "program": "The DFT code and BoltzTraP2 26.3.1", "known_error": "Without spin–orbit coupling, masses in compounds of Tl, Pb, Bi, Po or At can be far off, and in our tests on two lead chalcogenides were about four times the measured ones or more."}, "notes": ["A carrier's mass is the harmonic mean over directions.", "The distance to the next band is the least at one k-point, among the states within 0.1 eV of the edge.", "Spin–orbit coupling on its heavy atoms can change the masses markedly.", "Coordinates of k are in the reciprocal axes of the conventional cell.", "The remaining notes are on the crystal's structure and ground state.", "The gap in r²SCAN+rVV10 is typically 20 to 30% too narrow, by our tests.", "With spin–orbit coupling a gap in r²SCAN+rVV10 is usually too narrow, so it needn't be nearer the real one than the gap without."], "structure": {"cell": {"a": 5.5, "b": 9.562, "c": 6.628, "beta": 96.9}, "sites": [["K", "2e", 0.2031, 0.25, 0.0495], ["Tl", "4f", 0.257, 0.5494, 0.6594], ["B", "2e", 0.6038, 0.25, 0.7395], ["S", "2e", 0.3298, 0.25, 0.5512], ["S", "4f", 0.2678, 0.5844, 0.1661]], "relaxed_in": "r²SCAN+rVV10", "starting_structure": "a calculated one, made by putting other elements into a structure from the Materials Project or the Crystallography Open Database and relaxing it with the learned potential PET-OMat"}, "values": {"electron_mass_mₑ": 0.53, "electron_masses_by_direction_mₑ": {"along b": 0.23, "at 15° from the normal to the ab plane": 1.1, "at 15° from a": 2.5}, "electron_density_of_states_mass_mₑ": 0.95, "effective_density_of_conduction_states_at_300_K_per_cm3": 2.3e+19, "conduction_bottom_at": "zone-boundary point k = (0, 0, 0.5)", "distance_to_the_next_conduction_band_eV": 0.4, "hole_mass_mₑ": 0.66, "hole_masses_by_direction_mₑ": {"at 12° from [10−1]": 0.36, "along b": 0.66, "at 23° from [101]": 4.5}, "hole_density_of_states_mass_mₑ": 1.2, "effective_density_of_valence_states_at_300_K_per_cm3": 3.4e+19, "valence_top_at": "zone-boundary point k = (0, 0, 0.5)", "distance_to_the_next_valence_band_eV": 0.39}, "ground_state": {"method": "r²SCAN+rVV10", "program": "dft", "energy_above_hull_meV_per_atom": 5, "magnetic_order": "none"}, "run_times": {"this_property": ["r²SCAN+rVV10 single point with band energies, 6 runs (14 atoms, 36 k-points): from 4 s (bands at 58 k-points) to 47 s (bands at 320 k-points) on 16 vCPUs, summing to 2.7 min.", "BoltzTraP2, band interpolation and Boltzmann transport (14 atoms, 4 bands, 814 irreducible k-points): 19 s on 4 vCPUs (AMD EPYC).", "Together these used 45 vCPU-minutes."]}}